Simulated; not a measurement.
{"formula": "Cu2O", "space_group": "P2_1/m", "property": "phonon spectrum", "method": {"name": "harmonic phonons by finite displacements in r²SCAN", "program": "Our DFT code for the forces and phonopy 4.13 for the interpolation, with our own scripts for the force constants and sums", "known_error": "In our tests of r²SCAN, 11 of 136 crystals with a measured structure had an imaginary mode, and in 7 crystals whose lowest mode was at 20i to 73i cm⁻¹, VASP's lay within 9 cm⁻¹ of it."}, "notes": ["The force constants are from frozen waves at 10 distinct wavevectors, on a superlattice that is at least 9 Å across. The softest waves were calculated again with more k-points.", "The electrons are smeared by 0.15 eV, which weakens any anomaly that comes from the Fermi surface.", "The zone's boundary is listed only where a wave doubles the cell.", "In a metal an imaginary mode can depend on the functional: in our test on a compound without moments, one of about 70i cm⁻¹ in r²SCAN was a real 75 in PBEsol.", "The k-points can move a metal's low modes far: in our tests a denser mesh raised one by half in one metal, and made a large imaginary one real in another.", "The dispersion's lines are in the reciprocal axes of the conventional cell, and run from Γ up to the wave that doubles the primitive cell. A point with * is interpolated, which is least sure for the lowest branches, and can make a real mode imaginary. On a superlattice under 10 Å across, a low mode with * can be off by half or more, as one was in our test of HfVGe.", "A negative frequency is an imaginary one.", "Wavevectors q are in the reciprocal axes of the conventional cell.", "The remaining notes are on the crystal's structure and ground state.", "r²SCAN binds monovalent Cu in oxides too weakly against divalent Cu and the metal, by about 0.1 eV for each Cu atom in our test against measurement. So it makes Cu₂O unstable against CuO and Cu, though the real one is stable.", "r²SCAN puts Cu's and Ag's filled d levels too high, so such a compound's gap is typically 0.8 to 1.5 eV too narrow, and can close."], "caution": "Some of these results are doubtful; see the notes after them.", "values": {"has_imaginary_modes": true, "most_imaginary_frequency_cm-1": -40, "most_imaginary_at": "q = (1/2, 0, 1/2)", "highest_frequency_cm-1": 640, "optical_frequencies_at_gamma_cm-1": [39, 46, 75, 76, 158, 164, 170, 191, 218, 272, 390, 528, 558, 631, 635], "frequencies_at_zone_boundary_cm-1": {"q = (1/2, 0, 1/2)": [-40, 19, 38, 50, 67, 73, 91, 160, 162, 170, 232, 239, 273, 397, 517, 540, 637, 638], "q = (0, 1/2, 0)": [23, 23, 59, 59, 89, 89, 140, 140, 179, 179, 188, 188, 299, 299, 585, 585, 616, 616], "q = (0, 0, 1/2)": [33, 45, 54, 70, 85, 96, 132, 147, 176, 183, 189, 190, 296, 298, 584, 589, 602, 608], "q = (1/2, 0, 0)": [39, 49, 69, 78, 82, 91, 136, 142, 183, 186, 188, 190, 314, 328, 584, 591, 595, 603], "q = (0, 1/2, 1/2)": [44, 44, 76, 76, 100, 100, 117, 117, 131, 131, 192, 192, 346, 346, 556, 556, 620, 620], "q = (1/2, 1/2, 1/2)": [51, 51, 70, 70, 94, 94, 138, 138, 182, 182, 195, 195, 316, 316, 590, 590, 595, 595], "q = (1/2, 1/2, 0)": [52, 52, 73, 73, 100, 100, 118, 118, 130, 130, 217, 217, 353, 353, 550, 550, 623, 623]}, "dispersion_cm-1": {"(ζ, 0, 0)": {"ζ = 0": [0, 0, 0, 39, 46, 75, 76, 158, 164, 170, 191, 218, 272, 390, 528, 558, 631, 635], "ζ = 1/8*": [23, 28, 44, 46, 50, 74, 74, 157, 163, 168, 209, 221, 265, 385, 536, 558, 631, 632], "ζ = 1/4*": [40, 47, 53, 66, 73, 74, 86, 157, 163, 165, 220, 245, 245, 372, 555, 560, 622, 628], "ζ = 3/8*": [43, 48, 65, 75, 79, 84, 118, 151, 169, 170, 207, 216, 284, 352, 570, 577, 607, 617], "ζ = 1/2": [39, 49, 69, 78, 82, 91, 136, 142, 183, 186, 188, 190, 314, 328, 584, 591, 595, 603]}, "(0, ζ, 0)": {"ζ = 0": [0, 0, 0, 39, 46, 75, 76, 158, 164, 170, 191, 218, 272, 390, 528, 558, 631, 635], "ζ = 1/8*": [3, 30, 37, 46, 48, 72, 76, 158, 162, 168, 203, 215, 265, 382, 533, 564, 628, 635], "ζ = 1/4*": [7, 42, 53, 54, 67, 80, 84, 158, 163, 165, 206, 229, 246, 361, 547, 580, 620, 632], "ζ = 3/8*": [14, 33, 56, 60, 80, 89, 116, 154, 168, 168, 193, 216, 264, 332, 566, 595, 608, 626], "ζ = 1/2": [23, 23, 59, 59, 89, 89, 140, 140, 179, 179, 188, 188, 299, 299, 585, 585, 616, 616]}, "(0, 0, ζ)": {"ζ = 0": [0, 0, 0, 39, 46, 75, 76, 158, 164, 170, 191, 218, 272, 390, 528, 558, 631, 635], "ζ = 1/8*": [12, 30, 43, 43, 51, 73, 76, 158, 163, 167, 203, 216, 265, 381, 535, 561, 629, 632], "ζ = 1/4*": [22, 42, 59, 63, 65, 80, 85, 159, 162, 163, 207, 231, 246, 359, 552, 570, 622, 625], "ζ = 3/8*": [30, 44, 57, 69, 79, 91, 116, 154, 167, 169, 195, 218, 263, 330, 571, 581, 611, 615], "ζ = 1/2": [33, 45, 54, 70, 85, 96, 132, 147, 176, 183, 189, 190, 296, 298, 584, 589, 602, 608]}}, "density_of_states": {"bin_width_cm-1": 40, "percent_of_modes": [3, 24, 11, 10, 10, 7, 3, 2, 4, 2, 0, 0, 0, 5, 7, 11], "percent_imaginary": 0.1}, "mean_frequency_cm-1": null, "zero_point_energy_meV_per_atom": null, "vibrational_entropy_J_per_K_mol_atoms": null, "isochoric_heat_capacity_J_per_K_mol_atoms": null}, "measured": ["Measured on Cu2O (Pn-3m): highest zone-centre phonon 79 meV (Γ4- (Γ15-) mode).", "Measured on Cu2O (cuprite, Pn-3m): highest zone-centre phonon 605 cm⁻¹ (single crystal, infrared reflectance with Kramers-Kronig transformation).", "Measured on Cu2O (Pn-3m): highest zone-centre phonon 79 meV, or 637 cm⁻¹ (Γ4- (Γ15-) mode)."], "structure": {"cell": {"a": 3.211, "b": 5.191, "c": 4.547, "beta": 99.09}, "sites": [["Cu", "2a", 0, 0, 0], ["Cu", "2d", 0.5, 0, 0.5], ["O", "2e", 0.1433, 0.25, 0.2929]], "relaxed_in": "r²SCAN", "starting_structure": "a calculated one from the Open Quantum Materials Database"}, "ground_state": {"method": "r²SCAN", "program": "our DFT code", "energy_above_hull_meV_per_atom": 162, "magnetic_order": "none"}, "notes_on_the_results": {"notes": ["There are imaginary modes at 1 of the 10 wavevectors that were calculated. The lowest calculated mode is 40i cm⁻¹ at q = (1/2, 0, 1/2). It has 88% of its kinetic energy on Cu and 12% on O, and moves the atoms mostly along b. Cu moves furthest. So the crystal, as calculated, would distort at 0 K, unless zero-point motion prevents it. Heat can make such a structure stable, which harmonic phonons can't show.", "The sums over the modes don't count as values, since they need every mode to be real. With every imaginary mode, which is 0.1% of all, taken as a real one of the same size, the sums over the zone give a mean frequency of 244 cm⁻¹, a zero-point energy of 45.3 meV per atom, and at 298 K an entropy of 32.5 and a heat capacity of 21.3 J/(K·mol of atoms). The lowest gap in the spectrum runs from 398 to 517 cm⁻¹.", "It's calculated as a metal, without LO–TO splitting, so if the real crystal has a gap, the top of each band of modes may be too low.", "The remaining notes are on the crystal's structure and ground state.", "The crystal's relaxation began in space group P2_1 with 6 atoms in the primitive cell, and ended within 0.03 Å of the higher symmetry of space group P2_1/m.", "Another structure of this formula, a measured one (COD 9007497) in space group Pn-3m, lies 136 meV per atom below the crystal."]}, "run_times": {"this_property": ["Our DFT code, r²SCAN single point (6 atoms, 1,280 k-points): 32 s on 4 vCPUs (AMD EPYC).", "Our DFT code, r²SCAN single point, 91 runs: from 10 s (6 atoms, 1,280 k-points) to 97 s (24 atoms, 320 k-points) on 16 vCPUs (AMD EPYC), summing to 70 min.", "phonopy, phonon spectrum and thermal properties from given force constants (6 atoms): 2 s on 4 vCPUs (Intel Xeon).", "phonopy, phonon density of states from given force constants (6 atoms): 1 s on 4 vCPUs (Intel Xeon).", "phonopy, phonon dispersion from given force constants (6 atoms): 1 s on 4 vCPUs (Intel Xeon).", "Together these used 19 vCPU-hours."]}}